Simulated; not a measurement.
{"formula": "Hf2Cu", "space_group": "I4/mmm", "property": "relaxed structure and ground state", "method": {"name": "r²SCAN", "program": "VASP 6.6.1", "in_general": "The crystal is relaxed with density functional theory in VASP, a plane-wave PAW code, using r²SCAN, a meta-GGA functional, with spin. DFT starts from a learned potential's guess (PET-MAD or PET-OMat) where that lies near the starting structure, and from the starting structure too where the guess goes far. A few collinear magnetic orders are tried wherever a moment survives, and the relaxation keeps the starting symmetry unless such an order lowers it. All this is at 0 K, for perfectly ordered crystals, without zero-point energy, spin–orbit coupling, a Hubbard U or long-range dispersion forces. VASP gives the energies, forces and stresses, and our own optimiser moves the atoms and the cell, with the stress corrected for the finite cutoff.", "caveats": ["In tests, the formation energies of hafnium's oxides and nitrides differed by up to 0.07 eV per atom between programs that used the same functional."]}, "structure": {"cell": {"a": 3.155, "c": 11.115}, "sites": [["Hf", "4e", 0, 0, 0.344], ["Cu", "2a", 0, 0, 0]], "relaxed_in": "r²SCAN", "starting_structure": "a measured one from the Crystallography Open Database", "before_relaxation": {"space_group": "I4/mmm", "cell": {"a": 3.17, "c": 11.133}, "sites": [["Hf", "4e", 0, 0, 0.34], ["Cu", "2a", 0, 0, 0]]}}, "values": {"volume_Å3_per_atom": 18.45, "density_g_per_cm3": 12.62, "formation_energy_eV_per_atom": -0.157, "cohesive_energy_eV_per_atom": 5.74, "band_gap_eV": 0.0, "magnetic_order": "none"}, "measured": ["Measured at an unlisted temperature: a = 3.170 Å and c = 11.133 Å (Transactions of the Metallurgical Society of AIME 224, 195, 1962; COD 1524980). The relaxed volume is 1.1% smaller. In the measured cell, the relaxed fractional coordinates put every atom within 0.05 Å of its measured place."], "notes_on_the_results": {"notes": ["Relaxed Hf₂Cu: space group I4/mmm, 3 atoms in the primitive cell, 18.45 Å³ per atom, 12.62 g/cm³", "Neighbours: Hf has 4 Cu at 2.83 Å and 9 Hf (4 at 3.06, 4 at 3.16 and 1 at 3.47 Å). Cu has 8 Hf at 2.83 Å and 4 Cu at 3.16 Å [distorted cuboctahedron].", "Formation energy: −0.157 eV per atom, from hcp Hf (space group P6_3/mmc) and fcc Cu (space group Fm-3m).", "Cohesive energy: 5.74 eV per atom, from free atoms. The elements' own are Hf 6.43, Cu 3.89. These all leave out spin–orbit coupling, which usually lowers a free atom's energy more than a bound one's, and so would probably lower the crystal's cohesive energy.", "Magnetism: no moments. No lower state came from starting with parallel spins.", "Band gap (r²SCAN): none, so it is a metal. The density of states at the Fermi level, averaged over about 0.1 eV, is 0.46 per eV per atom."]}, "run_times": {"this_calculation": ["VASP, r²SCAN single point, 3 runs (3 atoms, light settings): from 28 s (100 k-points, spin-polarised) to 40 s (400 k-points) on 4 vCPUs (Intel Xeon), summing to 1.8 min.", "The learned potential PET-OMat, finite-difference Hessian to precondition DFT's relaxation, 2 runs (3 atoms): 12 to 15 s each on 4 vCPUs (Intel Xeon).", "VASP, r²SCAN relaxation (3 atoms, 400 k-points, 3 steps): 92 s on 4 vCPUs (Intel Xeon).", "VASP, r²SCAN relaxation (3 atoms, 1,944 k-points, 2 steps): 98 s on 16 vCPUs (AMD EPYC).", "VASP, r²SCAN single point with band energies (3 atoms, 800 k-points, bands at 184 k-points): 83 s on 4 vCPUs (Intel Xeon).", "Together these used 47 vCPU-minutes."]}}